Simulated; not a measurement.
{"formula": "PdV2O6", "space_group": "C2/m", "property": "spin–orbit splittings at the band edges", "method": {"name": "r²SCAN with spin–orbit coupling", "program": "dft", "known_error": "In our tests on 11 semiconductors with no atom heavier than tellurium, r²SCAN's split-off energies were typically 5% under the measured ones (in Carrier and Wei, arXiv:cond-mat/0403409), while its gaps are usually too narrow, and its spin splittings have had only one test against measurement (Sakano et al., arXiv:1205.3005)."}, "notes": ["The bands, and so the gap, were made self-consistent with spin–orbit coupling, with no atom moved.", "The crystal has an inversion, which with time reversal keeps every level twofold, so no band's spins are split.", "Coordinates of k are in the reciprocal axes of the conventional cell."], "caution": "The crystal's structure or ground state is in some doubt; see the notes after the results.", "values": {"r²SCAN_gap_without_the_coupling_eV": 0.38, "r²SCAN_gap_with_the_coupling_eV": 0.37, "valence_top_at": "near k = (0, 0.33, 0.5)", "conduction_bottom_at": "near k = (0, 0.23, 0)", "valence_spin_splitting_meV": 0, "valence_spin_splitting_coefficient_α_eV_Å": 0, "conduction_spin_splitting_meV": 0, "conduction_spin_splitting_coefficient_α_eV_Å": 0}, "structure": {"cell": {"a": 9.265, "b": 3.577, "c": 6.471, "beta": 110.94}, "sites": [["Pd", "2a", 0, 0, 0], ["V", "4i", 0.1911, 0, 0.6482], ["O", "4i", 0.0261, 0, 0.713], ["O", "4i", 0.3025, 0, 0.4277], ["O", "4i", 0.3391, 0, 0.8879]], "relaxed_in": "r²SCAN", "starting_structure": "a calculated one from the Alexandria database"}, "ground_state": {"method": "r²SCAN", "program": "dft", "energy_above_hull_meV_per_atom": 47, "magnetic_order": "none"}, "notes_on_the_results": {"notes": ["Without the coupling, neither edge is a threefold level that lies clear of the other bands, so no split-off energy is given.", "The remaining notes are on the crystal's structure and ground state.", "Another structure of this formula, one from Alexandria in space group C2/c, lies 26 meV per atom below the crystal.", "In r²SCAN, a gap as narrow as this crystal's is often half the real one, or less."]}, "run_times": {"this_property": ["r²SCAN+SOC single point with band energies (9 atoms, 180 k-points, with a search for the band edges over many further k-points): 17 s on 16 vCPUs (Intel Xeon)."]}}